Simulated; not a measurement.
{"material": "amorphous Mg₀.₇Al₀.₃O₀.₉₉N₀.₁₁ on 4H-SiC", "family": "amorphous insulators on GaN and silicon carbide", "design": {"channel": "4H-SiC", "host": "Mg", "guest": "Al", "share": 0.3, "nitrogen": 0.1}, "what": "one cell of amorphous Mg₀.₇Al₀.₃O₀.₉₉N₀.₁₁", "formula": "Al19Mg44N7O62", "method": "Quenched from the melt with the learned potential PET-MAD, which also gave the vibrations, and relaxed with its cell in r²SCAN (our DFT code). The gap with vibrations is from one snapshot, so its difference from the gap at rest is noisy. A gap is at Γ. It passes over one filled level for every 20 anions, and up to as many empty ones that are spread over fewer than ten atoms. The optical permittivity is from r²SCAN in VASP.", "check_against_measurements": {"summary": "Barriers for holes were compared with 18 photoemission values from three groups, mostly of simple oxides on GaN. A change of insulator within one group's values was 0.63 eV off, against 1.03 eV for predicting no change, but among the metal oxides alone it was hardly better than predicting no change. Barriers for electrons failed the same check (1.6 eV off, no better than no change), and oxynitrides, the interface's own dipole and the other properties are unchecked.", "properties": {"barrier for holes": {"bar": "missed, with an error in a change of 0.63 eV, where 0.5 was allowed and predicting no change gives 1.03", "least_change_taken_as_resolved": "0.65 eV"}}, "failed": {"barrier for electrons": "an error in a change of 1.63 eV, against a bar of 0.50 and 1.60 for predicting no change"}}, "known_limit": "Against 12 measured cases on GaN and SiC, ten of this method's conduction edges were within about 0.8 eV, as often high as low. MgO's was about 3 eV too low, and that of an oxide of Al and Ti 1.5 eV too high. So a change in the barrier for electrons between insulators was no better than predicting none.", "caveats": ["By our own rule, a cell is partly crystallised if its cations' strongest Bragg peak is over half a perfect crystal's. Glassy ones have 0.15 to 0.4 of it, and some lie between.", "The hybrid's gaps of these glasses can miss those of real films by about 2 eV either way. Silica's is 9.9 eV against a measured 8.9 (Afanas'ev and Stesmans, 2000), and MgO's barriers on GaN are 2.3 eV for holes and 0.1 for electrons, against a measured 1.2 and 2.8 (Supardan and colleagues, 2019)."], "quench_ps": 13.8, "partly_crystallised": false, "density_g_cm3": 2.92, "optical_permittivity_zz": 2.975, "gap_ev": {"r2scan": 2.774, "hse06": 3.56, "dielectric_dependent_pbe0": 4.997, "dielectric_dependent_pbe0_with_vibrations": 4.714}, "cations": {"Al": {"anions_around": 4.105, "median_bond_angstrom": 1.792}, "Mg": {"anions_around": 4.568, "median_bond_angstrom": 2.053}}, "largest_force_left_ev_angstrom": 0.146, "structure_from_learned_potential": {"lattice_angstrom": [[11.641, 0.0, 0.0], [0.0, 11.641, 0.0], [0.0, 0.0, 11.641]], "sites_fractional": [["Mg", 0.3017, 0.4346, 0.3633], ["Mg", 0.4355, 0.8843, 0.1342], ["N", 0.4816, 0.159, 0.8176], ["O", 0.1929, 0.251, 0.9469], ["O", 0.2671, 0.6488, 0.8661], ["O", 0.57, 0.9903, 0.5842], ["Mg", 0.2543, 0.147, 0.312], ["Mg", 0.4436, 0.9907, 0.7098], ["Al", 0.1186, 0.7817, 0.5941], ["O", 0.097, 0.4335, 0.5215], ["O", 0.5926, 0.3975, 0.8875], ["Al", 0.7609, 0.056, 0.2908], ["N", 0.6863, 0.3717, 0.4003], ["Mg", 0.7492, 0.9554, 0.8282], ["O", 0.7948, 0.0006, 0.6672], ["O", 0.273, 0.1228, 0.143], ["Mg", 0.5576, 0.4826, 0.321], ["Mg", 0.9199, 0.7421, 0.7648], ["Al", 0.9041, 0.3222, 0.239], ["N", 0.6277, 0.0807, 0.2078], ["O", 0.0298, 0.6759, 0.8811], ["O", 0.7897, 0.3585, 0.1393], ["O", 0.7171, 0.0812, 0.4354], ["Al", 0.5619, 0.061, 0.9161], ["O", 0.216, 0.0644, 0.8117], ["O", 0.0406, 0.938, 0.1723], ["N", 0.9171, 0.4411, 0.3319], ["Mg", 0.5381, 0.0016, 0.3799], ["Mg", 0.3285, 0.1395, 0.9635], ["O", 0.206, 0.7552, 0.471], ["Mg", 0.1976, 0.9645, 0.1341], ["Mg", 0.5485, 0.6648, 0.1069], ["Al", 0.4906, 0.8037, 0.8759], ["O", 0.7179, 0.2489, 0.6733], ["O", 0.9838, 0.7373, 0.313], ["Al", 0.7765, 0.5058, 0.3739], ["Mg", 0.9978, 0.1068, 0.1806], ["Mg", 0.6624, 0.7755, 0.3149], ["Mg", 0.8646, 0.1575, 0.9211], ["Mg", 0.0826, 0.1488, 0.8804], ["O", 0.3134, 0.4609, 0.5425], ["O", 0.6906, 0.6221, 0.025], ["Mg", 0.9398, 0.4281, 0.5069], ["Al", 0.1375, 0.6012, 0.8067], ["O", 0.9206, 0.2362, 0.5292], ["Mg", 0.2616, 0.7488, 0.0173], ["Al", 0.0213, 0.653, 0.0313], ["Al", 0.4155, 0.3904, 0.1216], ["N", 0.8004, 0.9154, 0.238], ["Mg", 0.667, 0.2782, 0.2268], ["O", 0.9501, 0.1599, 0.7687], ["Mg", 0.8741, 0.7454, 0.4689], ["O", 0.7049, 0.1208, 0.8991], ["O", 0.4362, 0.7082, 0.5926], ["Al", 0.2086, 0.1068, 0.6626], ["O", 0.154, 0.6508, 0.1037], ["O", 0.3681, 0.8681, 0.8022], ["O", 0.4613, 0.0315, 0.0311], ["O", 0.7352, 0.8474, 0.4652], ["O", 0.9121, 0.8933, 0.8378], ["O", 0.9303, 0.7713, 0.0695], ["Mg", 0.9219, 0.4673, 0.8069], ["O", 0.3416, 0.0773, 0.5976], ["Al", 0.8744, 0.2563, 0.6727], ["Mg", 0.2808, 0.5684, 0.1899], ["Mg", 0.5836, 0.1536, 0.6669], ["Al", 0.6801, 0.939, 0.1332], ["Al", 0.392, 0.1803, 0.4962], ["O", 0.8697, 0.4116, 0.6616], ["O", 0.4918, 0.2664, 0.5714], ["Mg", 0.7731, 0.5343, 0.1406], ["Mg", 0.6366, 0.3598, 0.5617], ["O", 0.5135, 0.3405, 0.2213], ["Mg", 0.7029, 0.2872, 0.8439], ["O", 0.2791, 0.3893, 0.1934], ["O", 0.4166, 0.1138, 0.3607], ["O", 0.1577, 0.6428, 0.6606], ["Mg", 0.0348, 0.1357, 0.4659], ["Mg", 0.1605, 0.7572, 0.303], ["O", 0.4211, 0.2789, 0.0195], ["O", 0.5084, 0.8339, 0.392], ["O", 0.0152, 0.2859, 0.1411], ["Mg", 0.7642, 0.5692, 0.6417], ["Mg", 0.1818, 0.5764, 0.5036], ["Al", 0.4713, 0.3082, 0.8773], ["Mg", 0.4653, 0.1479, 0.1689], ["O", 0.5722, 0.9299, 0.8308], ["O", 0.1748, 0.855, 0.7089], ["O", 0.5819, 0.4938, 0.6418], ["Mg", 0.0195, 0.5618, 0.2671], ["Mg", 0.3905, 0.7144, 0.4224], ["O", 0.6696, 0.7101, 0.6354], ["O", 0.2023, 0.2602, 0.6757], ["Al", 0.226, 0.9157, 0.8321], ["O", 0.284, 0.8359, 0.1988], ["Mg", 0.4307, 0.4135, 0.6488], ["N", 0.5198, 0.6577, 0.8257], ["O", 0.4201, 0.5353, 0.0737], ["Mg", 0.5775, 0.8116, 0.5424], ["Mg", 0.9592, 0.9884, 0.6928], ["O", 0.4314, 0.7712, 0.0121], ["O", 0.8156, 0.6046, 0.8022], ["O", 0.095, 0.1251, 0.3181], ["Mg", 0.3148, 0.7271, 0.7129], ["O", 0.858, 0.3313, 0.8935], ["Mg", 0.7818, 0.7545, 0.9919], ["O", 0.0883, 0.0498, 0.5951], ["Mg", 0.4033, 0.5561, 0.9027], ["Al", 0.5464, 0.6386, 0.6754], ["O", 0.5861, 0.8242, 0.1695], ["O", 0.0903, 0.4612, 0.8246], ["Mg", 0.9259, 0.3803, 0.0333], ["Mg", 0.7868, 0.2349, 0.4358], ["Mg", 0.1805, 0.2771, 0.1106], ["N", 0.6867, 0.5993, 0.2807], ["O", 0.9691, 0.7946, 0.603], ["O", 0.8384, 0.5813, 0.4948], ["O", 0.1785, 0.5736, 0.3284], ["O", 0.2709, 0.264, 0.4431], ["O", 0.3726, 0.4072, 0.8103], ["O", 0.1768, 0.8936, 0.9718], ["Mg", 0.2125, 0.3517, 0.8191], ["Al", 0.2085, 0.3491, 0.5558], ["O", 0.8541, 0.18, 0.2817], ["Mg", 0.6596, 0.5564, 0.8769], ["Al", 0.933, 0.8405, 0.2113], ["O", 0.7238, 0.908, 0.9936], ["O", 0.9867, 0.0867, 0.0034], ["Al", 0.7227, 0.9757, 0.5438], ["O", 0.9431, 0.538, 0.0876], ["Mg", 0.9955, 0.9166, 0.9884], ["O", 0.4084, 0.5666, 0.3266]]}, "structure_after_r2scan": {"lattice_angstrom": [[11.979, 0.091, -0.22], [0.091, 11.213, -0.037], [-0.22, -0.037, 11.316]], "sites_fractional": [["Mg", 0.2959, 0.4586, 0.3586], ["Mg", 0.4631, 0.8687, 0.1686], ["N", 0.492, 0.129, 0.8273], ["O", 0.1361, 0.2533, 0.939], ["O", 0.2565, 0.6261, 0.8324], ["O", 0.5938, 0.0015, 0.5628], ["Mg", 0.2486, 0.1841, 0.3039], ["Mg", 0.3929, 0.011, 0.7424], ["Al", 0.1185, 0.8806, 0.5583], ["O", 0.0808, 0.4556, 0.4747], ["O", 0.589, 0.3559, 0.906], ["Al", 0.7848, 0.0593, 0.3117], ["N", 0.69, 0.3933, 0.4094], ["Mg", 0.7135, 0.8282, 0.7892], ["O", 0.7913, 0.9539, 0.704], ["O", 0.2325, 0.1099, 0.1369], ["Mg", 0.5577, 0.4955, 0.3131], ["Mg", 0.978, 0.7689, 0.7342], ["Al", 0.8964, 0.3197, 0.2156], ["N", 0.6414, 0.1094, 0.2892], ["O", 0.0537, 0.7025, 0.8873], ["O", 0.7667, 0.3308, 0.1267], ["O", 0.8294, 0.0605, 0.4753], ["Al", 0.5564, 0.0334, 0.9438], ["O", 0.2248, 0.0692, 0.8015], ["O", 0.0718, 0.909, 0.2012], ["N", 0.8941, 0.4685, 0.2738], ["Mg", 0.5402, 0.0227, 0.3932], ["Mg", 0.3166, 0.1053, 0.9905], ["O", 0.1988, 0.7931, 0.4646], ["Mg", 0.2191, 0.9397, 0.1513], ["Mg", 0.595, 0.6653, 0.099], ["Al", 0.4707, 0.7896, 0.8969], ["O", 0.7185, 0.236, 0.644], ["O", 0.9854, 0.7301, 0.3278], ["Al", 0.7759, 0.5216, 0.3602], ["Mg", 0.0216, 0.0939, 0.1797], ["Mg", 0.6805, 0.7989, 0.291], ["Mg", 0.8405, 0.0327, 0.8824], ["Mg", 0.0515, 0.1158, 0.8822], ["O", 0.2815, 0.4975, 0.5771], ["O", 0.7017, 0.5957, 0.989], ["Mg", 0.939, 0.4559, 0.5524], ["Al", 0.1181, 0.5956, 0.7919], ["O", 0.9272, 0.277, 0.5643], ["Mg", 0.2564, 0.7355, 0.979], ["Al", 0.0376, 0.6351, 0.0287], ["Al", 0.3964, 0.3742, 0.1283], ["N", 0.8232, 0.9284, 0.2219], ["Mg", 0.6687, 0.2864, 0.2595], ["O", 0.9224, 0.1456, 0.7702], ["Mg", 0.8864, 0.7606, 0.4592], ["O", 0.6959, 0.0757, 0.9935], ["O", 0.4346, 0.7321, 0.5754], ["Al", 0.2011, 0.1224, 0.6519], ["O", 0.1709, 0.6412, 0.0897], ["O", 0.3518, 0.8643, 0.8262], ["O", 0.4602, 0.0252, 0.0663], ["O", 0.735, 0.8413, 0.4596], ["O", 0.031, 0.935, 0.8131], ["O", 0.9484, 0.7507, 0.0806], ["Mg", 0.894, 0.5042, 0.829], ["O", 0.3329, 0.0895, 0.5956], ["Al", 0.8522, 0.2807, 0.7123], ["Mg", 0.3129, 0.6227, 0.1862], ["Mg", 0.5838, 0.1488, 0.6734], ["Al", 0.7369, 0.9345, 0.0802], ["Al", 0.3862, 0.1952, 0.4963], ["O", 0.8281, 0.4486, 0.6796], ["O", 0.4881, 0.2732, 0.5787], ["Mg", 0.7913, 0.5135, 0.1243], ["Mg", 0.6321, 0.3724, 0.5707], ["O", 0.5138, 0.3378, 0.2172], ["Mg", 0.7248, 0.274, 0.971], ["O", 0.2761, 0.3517, 0.2129], ["O", 0.4054, 0.1241, 0.3583], ["O", 0.0624, 0.6285, 0.6524], ["Mg", 0.997, 0.1568, 0.4523], ["Mg", 0.1507, 0.7665, 0.2987], ["O", 0.3926, 0.2595, 0.0196], ["O", 0.5149, 0.8502, 0.3534], ["O", 0.0091, 0.2816, 0.1288], ["Mg", 0.7689, 0.6089, 0.6388], ["Mg", 0.1625, 0.6174, 0.5135], ["Al", 0.4645, 0.2791, 0.8852], ["Mg", 0.4917, 0.1534, 0.1999], ["O", 0.5738, 0.8933, 0.8691], ["O", 0.1885, 0.8363, 0.6896], ["O", 0.564, 0.4995, 0.6565], ["Mg", 0.0323, 0.5449, 0.3219], ["Mg", 0.3759, 0.7465, 0.3963], ["O", 0.65, 0.7311, 0.6515], ["O", 0.1751, 0.2754, 0.66], ["Al", 0.1862, 0.9163, 0.8228], ["O", 0.3052, 0.8096, 0.2336], ["Mg", 0.4146, 0.4187, 0.6516], ["N", 0.4895, 0.6461, 0.8228], ["O", 0.3932, 0.5153, 0.0686], ["Mg", 0.5758, 0.8194, 0.5187], ["Mg", 0.9476, 0.0095, 0.6647], ["O", 0.4256, 0.7506, 0.038], ["O", 0.8384, 0.6799, 0.7869], ["O", 0.0991, 0.1425, 0.3308], ["Mg", 0.3213, 0.7315, 0.7069], ["O", 0.8482, 0.3324, 0.873], ["Mg", 0.8272, 0.7011, 0.9624], ["O", 0.0945, 0.0429, 0.5761], ["Mg", 0.3817, 0.5344, 0.8994], ["Al", 0.5296, 0.6506, 0.6719], ["O", 0.6259, 0.8409, 0.1233], ["O", 0.0681, 0.4574, 0.8322], ["Mg", 0.9909, 0.3534, 0.9687], ["Mg", 0.7869, 0.2425, 0.4742], ["Mg", 0.1688, 0.2717, 0.1053], ["N", 0.6802, 0.6115, 0.2547], ["O", 0.9746, 0.851, 0.5756], ["O", 0.8413, 0.5972, 0.4879], ["O", 0.1902, 0.5941, 0.3307], ["O", 0.2792, 0.2983, 0.4494], ["O", 0.3648, 0.3788, 0.8115], ["O", 0.1917, 0.898, 0.9803], ["Mg", 0.1975, 0.3453, 0.8177], ["Al", 0.1888, 0.3767, 0.5455], ["O", 0.8692, 0.1942, 0.3073], ["Mg", 0.6161, 0.5175, 0.8611], ["Al", 0.9457, 0.8322, 0.2153], ["O", 0.7972, 0.8726, 0.948], ["O", 0.9652, 0.0526, 0.012], ["Al", 0.7418, 0.9679, 0.5558], ["O", 0.9317, 0.5289, 0.006], ["Mg", 0.0186, 0.8877, 0.9882], ["O", 0.4133, 0.5762, 0.3291]]}, "run_times": ["r²SCAN and HSE06 on the channel's crystal in our DFT code (8 atoms): 8 s on 16 vCPUs (Intel Xeon).", "melt, quench and vibrations of the glass with PET-MAD, 6 runs (132 atoms): 1,920 to 2,466 s each on 4 vCPUs (AMD EPYC).", "r²SCAN relaxation of the glass in our DFT code, 6 runs (132 atoms): 104 to 499 s each on 16 vCPUs (AMD EPYC, Intel Xeon).", "levels of the glass in our DFT code, once with HSE06 and twice with dielectric-dependent PBE0, 6 runs (132 atoms): 377 to 554 s each on 16 vCPUs (Intel Xeon).", "melt and quench of the insulator on the channel with PET-MAD, 10 runs (305 atoms): 877 to 1,864 s each on 16 vCPUs (AMD EPYC, Intel Xeon).", "r²SCAN relaxation of the stack in our DFT code, 10 runs (401 atoms): 151 to 727 s each on 16 vCPUs (AMD EPYC, Intel Xeon)."]}